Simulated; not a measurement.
{"formula": "LaYF6", "space_group": "P4_2/m", "property": "band gap under pressure", "method": {"name": "r²SCAN, from cells of slightly less and more volume with the shape and atoms relaxed, at 0 K", "program": "dft", "known_error": "In our tests of r²SCAN on nine mostly stiff crystals without moments, the gap's dE/d ln V was on average 1.0 eV from the measured one and its dE/dP 7 meV per GPa, though a soft crystal's error per GPa can be many times that."}, "notes": ["The remaining notes are on the crystal's structure and ground state.", "The gap of a halide in r²SCAN is typically 25 to 35% too narrow, by our tests."], "caution": "Some of these results are doubtful; see the notes after them.", "values": {"gap_slope_with_pressure_meV_per_GPa": 60.5, "gap_slope_with_log_volume_eV": -3.18, "least_direct_gap_slope_with_log_volume_eV": -3.18, "hydrostatic_bulk_modulus_GPa": 52.5}, "structure": {"cell": {"a": 5.408, "c": 7.967}, "sites": [["La", "2a", 0, 0, 0], ["Y", "2f", 0.5, 0.5, 0.25], ["F", "4j", 0.3035, 0.3569, 0], ["F", "8k", 0.1773, 0.2735, 0.3122]], "relaxed_in": "r²SCAN", "starting_structure": "a calculated one from the Alexandria database"}, "ground_state": {"method": "r²SCAN", "program": "dft", "energy_above_hull_meV_per_atom": 92, "band_gap_eV": 7.08, "magnetic_order": "none"}, "notes_on_the_results": {"notes": ["With 2% less and more volume (steps of 0.02 in ln V), and the shape and atoms relaxed, the pressure changes by +1.15 and −0.95 GPa, which is a bulk modulus of 52.5 GPa. Each 1% of volume changes a by 0.40% and c by 0.21%.", "The r²SCAN gap changes by +68 meV when squeezed and by −59 meV when stretched, so dE/d ln V is −3.18 eV and dE/dP is 60.5 meV per GPa.", "The gap stays direct, so the least direct gap has nearly the same slope.", "Its elastic constants didn't settle whether the structure is mechanically stable, and these results are for it with its symmetry kept."]}, "run_times": {"this_property": ["r²SCAN relaxation in a fixed cell, 7 runs (16 atoms, 150 k-points): from 7 s (1 step) to 12 s (4 steps) on 16 vCPUs, summing to 67 s.", "r²SCAN single point with band energies, 3 runs (16 atoms, 36 k-points): from 10 s (bands at 32 k-points) to 13 s (bands at 29 k-points) on 4 vCPUs (AMD EPYC), summing to 36 s.", "Together these used 20 vCPU-minutes."]}}